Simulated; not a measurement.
{"formula": "Sr3In2P4", "space_group": "Pnnm", "property": "point defect", "of": {"defect": "P vacancy", "site": ["P", "4g", 0.2388, 0.5676, 0]}, "method": {"name": "DD-RSH-CAM supercell at one k-point, with the atoms held where r²SCAN+rVV10 left them after a search in PBEsol, and corrected for its size", "program": "VASP 6.6.1, with our DFT code for the band gap and the permittivities, and pydefect 0.10.1 for the correction", "known_error": "Seven anion vacancies' levels were 0.2 eV from measured ones on average."}, "notes": ["Charges from +3 to −1 were calculated, in a supercell of 72 atoms whose images lie 11.0 Å apart. There, at one mean-value k-point, away from Γ, VASP relaxed eleven defect structures with PBEsol, and then, with r²SCAN+rVV10, the best at each charge that the defect held. A relaxation stops, often at its first step in the second functional, once it is predicted to gain under 4 meV more in the first or 8 meV in the second, and that gain is counted. One that runs out of steps may have up to 50 meV left. The size correction (after Kumagai and Oba) uses a static permittivity of 14.8 to 17.5 by axis. Of two sites it is on the one that is lowest at a charge of +3, by 0.23 eV in PBEsol. Its other charges were started only there, and on another site its levels may differ."], "caution": "Some of these results are doubtful; see the notes after them.", "values": {"host_band_gap_eV": 1.43, "stable_charges": [1, 0, -1], "transition_levels": [{"charges": "+1/0", "above_valence_band_eV": 1.03, "below_conduction_band_eV": 0.4}, {"charges": "0/-1", "above_valence_band_eV": 1.21, "below_conduction_band_eV": 0.22}]}, "structure": {"cell": {"a": 6.849, "b": 16.289, "c": 4.297}, "sites": [["Sr", "2a", 0, 0, 0], ["Sr", "4g", 0.2883, 0.1985, 0], ["In", "4g", 0.1341, 0.4146, 0], ["P", "4g", 0.2388, 0.5676, 0], ["P", "4g", 0.2453, 0.8339, 0]], "relaxed_in": "r²SCAN+rVV10", "starting_structure": "a calculated one from the Materials Project"}, "ground_state": {"method": "r²SCAN+rVV10", "program": "our DFT code", "energy_above_hull_meV_per_atom": 0, "magnetic_order": "none"}, "notes_on_the_results": {"notes": ["VASP then ran DD-RSH-CAM on five of the defect's structures and on the perfect cell, with the atoms held. Those are the states that were stable in r²SCAN or might become so, and the hybrid hasn't tested any other charge. The valence-band top is the perfect cell's highest level, moved by r²SCAN's step from its k-point to the true top, and the gap of 1.4 eV is DD-RSH-CAM's by our DFT code. DD-RSH-CAM's share of exact exchange falls from 100% at short range to 12% at long range, which is the inverse of the crystal's electronic permittivity, and is half way between at 0.4 Å.", "As the Fermi level rises through the gap, the defect's charge goes from +1 to 0, then −1. (+1/0) lies 1.03 eV above the valence-band top and 0.40 eV below the conduction-band bottom. (0/−1) lies 1.21 eV above the valence-band top and 0.22 eV below the conduction-band bottom.", "Counting from the valence-band top, the study from r²SCAN+rVV10's energies, in HSE06's gap of 1.3 eV, has (+1/0) at 0.81 eV; (0/−1) unsettled at 1.20 eV. That puts (+1/0) 0.52 eV below HSE06's conduction-band bottom. That study's energy at a charge of 0 isn't plain r²SCAN's, whose self-interaction tends to spread a carrier. The trapped electron's energy is taken from its orbital, as calculated in the same structure without that carrier. Not all of that study's levels are settled.", "At a charge of +1, its 2 nearest In (at first 2.58 Å away) move about 0.15 Å inwards, and its 4 nearest Sr (at first 3.01 to 3.03 Å away) move about 0.05 Å outwards. At a charge of 0, with one unpaired electron and 47% of the atoms' spin on two In, its 2 nearest In (at first 2.58 Å away) move about 0.25 Å inwards, and its 4 nearest Sr (at first 3.01 to 3.03 Å away) move about 0.05 Å outwards. At a charge of −1, its 2 nearest In (at first 2.58 Å away) move about 0.3 Å inwards, and its 4 nearest Sr (at first 3.01 to 3.03 Å away) move by under 0.05 Å on average.", "With self-interaction taken out, the study in r²SCAN traps an electron 0.52 eV from the conduction-band bottom, at a charge of 0. Methods can differ by half an eV or more on such a carrier, even on one structure.", "The charge 0 is stable by only 0.09 eV, which is within this method's error, so it may not be stable at all.", "The remaining notes are on the crystal's structure and ground state.", "Learned potentials relaxed some other structures of this formula and put them higher, and DFT didn't calculate them, so one may still be lower.", "At its size, the gap in r²SCAN+rVV10 is typically 20 to 40% too narrow, by our tests, and can be under half the real one."]}, "run_times": {"this_property": ["Our DFT code, r²SCAN DFPT permittivity and Born charges with their ground state (18 atoms, 48 k-points, 234-point k-mesh for the density and further k-points of its own for the field's response): 2.6 min on 16 vCPUs (AMD EPYC).", "Our DFT code, RPA@r²SCAN dielectric matrix at one q-point with its ground state (18 atoms, 2 k-points, 2,000 empty bands, 150 eV screening cutoff): 87 s on 16 vCPUs (AMD EPYC).", "Our DFT code, DD-RSH-CAM single point (18 atoms, 30 k-points): 1.7 min on 32 vCPUs (AMD EPYC).", "Our DFT code, DD-RSH-CAM's screened stand-in single point with band energies (18 atoms, 30 k-points, bands at 1 k-point): 2.1 min on 32 vCPUs (AMD EPYC).", "Our DFT code, r²SCAN single point, 2 runs (18 atoms): 14 s (24 k-points) and 25 s (84 k-points) on 4 vCPUs (AMD EPYC).", "Our DFT code, r²SCAN single point with band energies (18 atoms, 24 k-points, bands at 44 k-points): 10 s on 16 vCPUs (AMD EPYC).", "Our DFT code, r²SCAN single point with band energies (18 atoms, 24 k-points, bands at 4 k-points): 10 s on 4 vCPUs (AMD EPYC).", "Our DFT code, HSE06 single point (18 atoms, 30 k-points): 86 s on 32 vCPUs (AMD EPYC).", "Our DFT code, r²SCAN single point with band energies (18 atoms, 64 k-points, bands at 4 k-points): 21 s on 4 vCPUs (AMD EPYC).", "Our DFT code, r²SCAN DFPT Γ-point phonons, permittivity and Born charges with their ground state (18 atoms, 48 k-points, 234-point k-mesh for the density and further k-points of its own for the field's response): 3.0 min on 16 vCPUs (AMD EPYC).", "pydefect, finite-size charge corrections, 20 runs: 2 to 3 s each on 4 vCPUs, summing to 44 s.", "Its runs, timed or not, include those on the perfect crystal, and the semilocal search for the defect's structures."]}}